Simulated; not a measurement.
{"material": "amorphous Sb₃₄Ge₁₁Se₅₅", "family": "infrared chalcogenide glasses", "design": {"base": "Se", "second": "Sb", "second_percent": 34, "third": "Ge", "third_percent": 11, "fourth": null, "fourth_percent": 0}, "nominal_atomic_percent": {"Ge": 11.0, "Sb": 34.0, "Se": 55.0}, "method": "One cell of this glass, which learned potentials quenched from the melt and DFT then relaxed. One cell's values scatter about the glass's. The melts were cooled under a load, which was chosen to bring six trial glasses near their measured densities. So fast a quench leaves more disorder than a real glass has, and the composition may really crystallise or unmix. VASP then calculated the cells in r²SCAN+rVV10 at one k-point, without spin. A cell counts as relaxed if no force is over 0.15 eV/Å. A learned potential proposes how the ions follow a strain or a field, and directions in which it slides are pinned. That can leave one cell's modulus a fifth too high. The moduli are Voigt's averages, an upper bound. Neighbours are counted within 0.4 Å of the sum of their covalent radii but not across four-membered rings, and their means are over the atoms. The mean bond length averages each kind of bond's median. The formation energy is from the elements' crystals and molecules, whose runs had their own cutoff and k-meshes, with no correction. The electrons' responses are plain r²SCAN's. The spectrum is of independent electrons on a finer mesh, with the empty bands raised by HSE06's shift. Tauc's line is fitted where α is 100,000 to 400,000 per cm. The index is at 1550 nm, from that spectrum alone. The index leaves out the defects' absorption, below the Tauc gap or under 0.25 eV in r²SCAN. A nearly gapless cell's index can be a fifth from the others'.", "check_against_measurements": {"summary": "Against measurements on chalcogenide films and glasses, this method's mean error, and its root-mean-square error in a change, were: density 3% low and 4% (32 cases, and 1 with no value); Young's modulus 14% low and 20% (32 cases); index 7% high and 11% (18 cases); dielectric constant κ 4% high and 24% (8 cases, and 2 with no value); Tauc gap 22% low and 29% (27 cases). Over amorphous materials of all sorts, they were 1% high and 2% for 50 bond lengths, and 1% high and 13% for 53 coordination numbers. Between like materials the Tauc gap did no better than predicting no change. There were too few cases to judge dielectric constant κ. No formation energy or thermal conductivity was compared.", "properties": {"density": {"bar": "met", "least_change_taken_as_resolved": "10%"}, "Young's modulus": {"bar": "missed, with an error in a change of 20%, against a bar of 13% and 44% for predicting no change", "least_change_taken_as_resolved": "22%"}, "refractive index": {"bar": "missed, with an error in a change of 11%, against a bar of 3.5% and 22% for predicting no change", "least_change_taken_as_resolved": "13%"}, "mean bond length": {"bar": "missed, with an error in a change of 2.7% among films, against a bar of 2% and 22% for predicting no change", "least_change_taken_as_resolved": "4%"}, "mean coordination number": {"bar": "missed, with an error in a change of 13% (15% among films), against a bar of 10% and 69% for predicting no change", "least_change_taken_as_resolved": "17%"}}, "failed": {"Tauc gap, between like materials": "an error in a change of 29%, against a bar of 9% and 24% for predicting no change"}}, "atoms_in_the_cell": {"Ge": 11, "Sb": 34, "Se": 55}, "density_g_per_cm3": 5.088, "youngs_modulus_gpa": 18.732, "mean_coordination": 2.62, "mean_bond_length_angstrom": 2.605, "formation_energy_ev_per_atom": -0.159, "bulk_modulus_gpa": 15.758, "shear_modulus_gpa": 7.194, "failures": [], "structure_from_the_learned_potential": {"cubic_cell_side_angstrom": 14.422, "positions_angstrom": {"Ge": [[1.646, 12.034, 8.829], [7.848, 4.219, 5.614], [4.578, 4.76, 1.59], [0.952, 5.322, 7.123], [5.667, 2.509, 1.222], [13.044, 1.053, 1.914], [0.608, 3.799, 5.162], [7.617, 12.012, 9.754], [3.773, 6.625, 12.942], [12.208, 9.609, 1.99], [12.859, 8.752, 6.342]], "Sb": [[12.759, 6.471, 9.612], [3.131, 12.803, 12.586], [1.359, 10.74, 4.663], [11.73, 12.47, 9.725], [7.882, 12.067, 6.329], [12.788, 1.747, 12.291], [2.892, 1.453, 13.14], [7.488, 8.542, 9.637], [9.706, 1.036, 9.218], [3.297, 7.199, 9.121], [11.236, 11.233, 3.99], [10.75, 9.006, 12.33], [5.619, 4.022, 11.82], [8.493, 5.25, 1.397], [13.732, 1.926, 8.312], [2.594, 14.065, 5.634], [9.062, 4.332, 9.602], [13.584, 6.96, 0.01], [1.145, 9.113, 11.851], [7.974, 7.647, 6.872], [6.058, 8.158, 3.429], [4.231, 3.501, 6.063], [14.005, 4.102, 0.456], [3.235, 1.274, 9.537], [0.014, 12.232, 0.906], [2.475, 0.68, 1.473], [8.541, 11.163, 14.415], [7.796, 13.242, 3.002], [4.393, 5.861, 4.006], [5.206, 10.622, 12.557], [12.123, 6.032, 4.684], [10.124, 1.75, 14.05], [11.203, 3.262, 4.19], [2.232, 7.539, 3.077]], "Se": [[6.75, 5.34, 7.398], [5.569, 6.891, 10.381], [9.362, 13.809, 4.986], [13.331, 2.055, 5.134], [3.745, 13.079, 9.904], [9.826, 3.228, 6.488], [13.001, 8.919, 8.93], [0.195, 9.745, 2.093], [5.633, 2.467, 9.717], [12.882, 5.172, 7.18], [10.917, 14.308, 1.149], [13.536, 11.13, 5.964], [8.759, 10.742, 2.699], [11.775, 6.621, 12.575], [6.206, 6.094, 0.448], [2.535, 2.69, 4.221], [3.938, 9.519, 2.774], [6.325, 2.624, 4.757], [2.697, 4.815, 0.123], [4.98, 0.557, 2.327], [8.054, 2.659, 1.664], [5.927, 12.58, 4.673], [11.688, 7.269, 1.816], [5.996, 11.065, 0.57], [13.933, 13.497, 3.132], [14.268, 3.849, 12.272], [1.302, 3.553, 8.835], [9.665, 10.883, 9.214], [5.925, 8.902, 5.914], [2.643, 12.501, 1.111], [11.366, 14.127, 7.723], [10.466, 9.425, 5.64], [11.295, 3.865, 0.533], [0.67, 14.199, 7.393], [8.522, 8.681, 13.641], [14.323, 5.335, 3.46], [8.568, 5.876, 3.983], [5.997, 10.532, 8.865], [11.9, 10.505, 14.136], [8.174, 4.441, 12.095], [14.103, 0.402, 10.487], [2.04, 6.147, 11.127], [7.072, 12.561, 11.974], [1.627, 8.307, 5.508], [3.078, 11.681, 6.738], [2.824, 9.658, 9.918], [7.352, 13.834, 8.249], [2.873, 8.901, 13.762], [4.355, 0.879, 7.136], [10.265, 13.948, 11.29], [10.136, 6.668, 9.395], [14.365, 0.515, 14.129], [11.389, 3.083, 10.102], [5.617, 1.741, 13.33], [0.8, 11.741, 12.146]]}}, "structure_relaxed_by_dft": {"cubic_cell_side_angstrom": 14.47, "positions_angstrom": {"Ge": [[1.446, 12.635, 8.999], [7.844, 4.317, 5.639], [4.563, 4.957, 1.722], [0.874, 5.407, 7.224], [5.607, 2.705, 1.379], [12.843, 0.887, 2.017], [0.624, 3.948, 5.212], [7.547, 12.022, 9.696], [3.744, 6.533, 13.087], [12.319, 9.701, 1.916], [12.796, 8.746, 6.017]], "Sb": [[12.74, 6.572, 9.439], [3.31, 12.682, 12.559], [1.481, 10.798, 4.718], [11.569, 12.405, 9.845], [7.945, 12.107, 6.192], [12.717, 1.437, 12.316], [3.007, 1.972, 13.093], [7.422, 8.538, 9.721], [9.757, 1.067, 9.156], [3.259, 7.005, 9.254], [11.376, 11.415, 3.866], [10.76, 8.849, 12.371], [5.803, 4.064, 11.821], [8.465, 5.349, 1.429], [14.17, 1.735, 8.438], [2.826, 14.121, 5.511], [9.057, 4.324, 9.808], [13.501, 6.909, 0.075], [1.145, 9.052, 11.877], [8.031, 7.75, 6.946], [6.116, 8.25, 3.42], [4.225, 3.298, 6.338], [13.836, 4.028, 0.584], [3.363, 1.266, 10.181], [0.018, 12.274, 0.87], [2.46, 0.695, 1.243], [8.567, 11.221, 14.303], [7.91, 13.419, 2.889], [4.485, 5.972, 4.184], [5.21, 10.477, 12.489], [12.002, 5.916, 4.782], [10.321, 1.708, 13.974], [11.214, 3.067, 4.25], [2.289, 7.598, 3.193]], "Se": [[6.811, 5.476, 7.441], [5.582, 6.876, 10.512], [9.423, 13.921, 4.942], [13.434, 2.139, 5.253], [3.864, 13.16, 9.899], [9.817, 3.322, 6.55], [12.901, 8.95, 8.529], [0.259, 9.777, 1.991], [6.096, 2.411, 9.896], [12.836, 5.012, 7.286], [10.85, 14.165, 1.048], [13.528, 11.12, 5.811], [8.877, 10.941, 2.529], [11.723, 6.455, 12.72], [6.183, 6.198, 0.438], [2.549, 2.805, 4.333], [3.961, 9.582, 2.756], [6.321, 2.725, 4.803], [2.551, 5.246, 0.48], [4.88, 0.68, 2.359], [7.969, 2.812, 1.735], [6.023, 12.597, 4.498], [11.701, 7.377, 1.951], [6.027, 11.118, 0.452], [14.002, 13.45, 3.151], [13.897, 3.747, 12.472], [1.663, 3.43, 8.529], [9.585, 10.832, 9.154], [6.026, 9.04, 5.922], [2.65, 12.566, 1.093], [11.54, 14.097, 7.855], [10.443, 9.488, 5.338], [11.229, 3.726, 0.909], [0.625, 14.174, 6.99], [8.537, 8.689, 13.715], [14.281, 5.484, 3.562], [8.58, 6.001, 4.062], [5.89, 10.486, 8.942], [12.021, 10.412, 14.03], [8.299, 4.708, 12.274], [0.7, 0.351, 10.456], [2.045, 5.94, 11.28], [6.988, 12.536, 11.915], [1.705, 8.402, 5.652], [3.085, 11.774, 6.672], [2.615, 9.466, 9.769], [7.331, 13.803, 8.15], [2.921, 8.872, 13.726], [4.4, 0.813, 7.158], [10.074, 13.964, 11.278], [10.126, 6.705, 9.531], [14.257, 0.584, 14.335], [11.342, 3.006, 10.15], [5.633, 1.914, 13.527], [0.941, 11.677, 12.145]]}}, "run_times": ["melt and quench on a learned NEP in LAMMPS, and an anneal on PET-MAD-S 1.6, 6 runs (100 atoms): 1,097 to 1,552 s each on 4 vCPUs (AMD EPYC).", "r²SCAN+rVV10 relaxation in VASP, 6 runs (100 atoms): 1,057 to 2,358 s each on 16 vCPUs (AMD EPYC).", "r²SCAN response to a field in VASP, 4 runs (100 atoms): 2,224 to 4,749 s each on 16 vCPUs (AMD EPYC).", "r²SCAN+rVV10 force constants in VASP, 4 runs (100 atoms): 661 to 896 s each on 16 vCPUs (AMD EPYC, Intel Xeon).", "r²SCAN+rVV10 elastic constants in VASP, 6 runs (100 atoms): 673 to 1,803 s each on 16 vCPUs (AMD EPYC, Intel Xeon).", "HSE06 levels in VASP, 4 runs (100 atoms): 174 to 258 s each on 16 vCPUs (AMD EPYC, Intel Xeon).", "r²SCAN optical spectrum in VASP, 4 runs (100 atoms): 590 to 813 s each on 16 vCPUs (AMD EPYC)."]}